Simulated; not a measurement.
{"step": "Mo(C6H6)* → Mo(cyclo[CCHCHCHCHCH])* + H*", "abbreviations": {"C6H6": "benzene, C6H6"}, "face": "Mo(321)", "about": "Part of a network of reactions for the thermal atomic layer deposition of Mo on itself. The slab was cut from the crystal at rev-vdW-DF2's lattice (a = 3.149 Å), and is 8.2 Å thick, with its lowest 45% of atoms held. It has narrow (110) terraces, between close-packed steps. In rev-vdW-DF2's tests of this slab with Cl, CO and an adatom, a finer k-mesh than the energies' moved an energy of adsorption by up to 0.02 eV (0.9%), a wider cell (where the site was the same) by 0.010 eV (0.5%), and more held layers by 0.007 eV (0.4%), where the percentages are of those energies' mean size.", "method": "Plane-wave PAW DFT in our DFT code. rev-vdW-DF2 made the structures and vibrations, from starts that learned potentials proposed, and r²SCAN+rVV10, optB88-vdW and RPBE are single points on those structures. optB88-vdW is close kin to rev-vdW-DF2, so their agreement shows little, and RPBE has no dispersion, so it binds large fragments too weakly. A star marks what is adsorbed. Each fragment is alone in its cell on a clean face, where a film that grows is crowded and rough. Energies are electronic, with no zero-point energy unless they say so. The slab is Mo66, with its lowest 30 atoms held, in a cell of 1.11 nm² by 25 Å, with a dipole correction. Its k-mesh is 2×2 shifted for structures and 3×3 for energies, which are extrapolated from a Gaussian smearing of 0.2 eV. Each energy had a search for lower electronic states. rev-vdW-DF2's also tested for a magnet, and the other methods have spin only where it found one. Wavenumbers are with the slab held still, so by the reduced mass the stretch of a bond to one of its atoms is too low, by up to about half where that atom is much the lighter. Reactants and products are each at their lowest found, and apart, from runs that aren't among those timed here. Atoms count as bonded within 1.22 times the sum of their covalent radii plus 0.1 Å, and hollows of different stacking aren't told apart.", "search": "The learned potential PET-MAD began 18 scans and 40 guesses with the bonds half made, and refined the lowest, which it also tried at 24 other places. Another learned potential climbed from 32 copies of the lowest tops. A second search began from a low pose of Mo(C6H6)* that DFT had relaxed, and DFT also tried pulling that apart. DFT tried 3 of the lowest paths, and a lower one may exist. Moves between sites and conformers are taken to be faster than the step. One calculator jumped between all these structures, which is the likely cause of any warning on its trajectory's energy.", "known_errors": ["Against 15 barriers of small molecules on Ru, Rh, Ir and NiAl, derived from measurements (three are those of functionals that match molecular beams, one of them RPBE), the mean absolute error was 0.41 eV (46% of the mean size) in rev-vdW-DF2, 0.50 (55%) in r²SCAN+rVV10, 0.35 (39%) in optB88-vdW and 0.16 (18%) in RPBE. On average rev-vdW-DF2 put the 7 from the gas 0.56 eV (77%) too low, the 5 splittings on the surface 0.29 eV (31%) too low and the 3 recombinations 0.28 eV (22%) too high. In rev-vdW-DF2, 29 differences between them of over 0.2 eV (0.87 on average) were 58% off, and 86% had the right sign. So rev-vdW-DF2 missed our pass mark (0.2 eV and 25%, with differences under 50% off and 85% right in sign). RPBE met it. Trends between faces are barely tested. No measured case had a halogen, a precursor or a large ligand, or was on Mo or a silicide.", "In all 26 whole reactions that were checked against tabulated enthalpies (of metal halides, carbonyls and RuO₄), all four methods put the way from the gaseous precursor to the film too far uphill, by a mean 1.6 to 1.9 eV a molecule (47% to 57% of the mean size). Their spread doesn't show this error, and how it's shared among the steps is unknown.", "A random 162 steps were searched again on PET-MAD alone, about three times as hard and from another seed. In rev-vdW-DF2 its top was over 0.1 eV lower (about 14% of a typical barrier) in 24, and that much higher in 11. Only 10 of the lower ones were converged saddles that lead to the products, and those were at most 0.5 eV lower.", "As a test of the program alone, VASP made r²SCAN+rVV10 single points on the same structures for 1099 steps of smaller fragments without spin. Its barriers differed from our DFT code's by a mean 0.004 eV (0.6% of their mean size), and by at most 0.03."], "outcome": "The top is a saddle that was converged on DFT's forces, with a negative curvature along its mode. DFT relaxations from its two sides gave the structures before and after it. Those could stop at 0.05 eV/Å, so either may be a shelf and no true minimum.", "top_above_the_reactants_eV": {"rev-vdW-DF2": 0.76, "r²SCAN+rVV10": 0.82, "optB88-vdW": 0.76, "RPBE": 0.81, "range": "0.06 eV, 8% of their mean size (0.06 eV without RPBE)"}, "reaction_energy_eV": {"rev-vdW-DF2": -0.37, "r²SCAN+rVV10": -0.45, "optB88-vdW": -0.38, "RPBE": -0.37, "range": "0.08 eV, 20% of their mean size (0.08 eV without RPBE)", "signs": "agree"}, "rates": {"about": "By transition-state theory, at kT/h over the highest in free energy of the top and the two sides, with no tunnelling, diffusion or count of equivalent paths. Where two fragments meet, a constant is per site, and is to be multiplied by both coverages. The adsorbate's atoms vibrate harmonically on a rigid slab, with imaginary modes and those under 50 cm⁻¹ raised to that, which understates the entropy of what is loosely bound.", "°C": [200, 300, 400], "forward": {"rev-vdW-DF2_zero_point_change_to_the_top_eV": -0.14, "rev-vdW-DF2_prefactor_over_the_top_at_300_°C_per_s": "1.1e+13", "log10_rate_constant_per_s": {"rev-vdW-DF2": [6.4, 7.6, 8.5], "r²SCAN+rVV10": [5.8, 7.1, 8.0], "optB88-vdW": [6.4, 7.6, 8.5], "RPBE": [5.8, 7.2, 8.1], "range": [0.6, 0.5, 0.5], "range_without_RPBE": [0.6, 0.5, 0.5]}}, "backward": {"rev-vdW-DF2_zero_point_change_to_the_top_eV": -0.04, "rev-vdW-DF2_prefactor_over_the_top_at_300_°C_per_s": "1.0e+13", "log10_rate_constant_per_s": {"rev-vdW-DF2": [1.4, 3.5, 4.9], "r²SCAN+rVV10": [-0.1, 2.2, 3.9], "optB88-vdW": [1.2, 3.3, 4.8], "RPBE": [0.8, 2.9, 4.5], "range": [1.5, 1.3, 1.0], "range_without_RPBE": [1.5, 1.3, 1.0]}}}, "in_rev-vdW-DF2": {"apart": {"Mo(C6H6)*": "Mo to 6 Mo; C to 1 Mo (×2); C to 2 Mo (×4)", "Mo(cyclo[CCHCHCHCHCH])*": "Mo to 6 Mo; C to 1 Mo (×3); C to 2 Mo (×3)", "H*": "H to 2 Mo"}, "along_the_path": {"before": {"eV_against_the_top_on_the_structures_mesh": -0.76, "parting_C2–H3_Å": 1.13, "bonded": "Mo to 6 Mo; C to 1 Mo (×2); C to 2 Mo (×4)"}, "top": {"eV_against_the_top_on_the_structures_mesh": 0.0, "parting_C2–H3_Å": 1.72, "bonded": "Mo to 6 Mo; C to 1 Mo (×3); C to 2 Mo (×3)"}, "after": {"eV_against_the_top_on_the_structures_mesh": -0.82, "parting_C2–H3_Å": 2.86, "bonded": "Mo to 6 Mo; C to 1 Mo (×3); H to 1 Mo; C to 2 Mo (×3)"}}, "at_the_top": {"bonds_to_the_slab_Å": {"Mo1–Mo(s)": [2.53, 2.55, 2.83, 2.88, 3.07, 3.16], "C2–Mo(s)": [2.12], "C4–Mo(s)": [2.5, 2.58], "C6–Mo(s)": [2.21], "C8–Mo(s)": [2.5, 2.59], "C10–Mo(s)": [2.32], "C12–Mo(s)": [2.55, 2.57]}, "own_bonds_Å": {"Mo1–C2": 2.26, "Mo1–H3": 1.78, "C2–C4": 1.47, "C4–C6": 1.45, "C6–C8": 1.44, "C8–C10": 1.47, "C2–C12": 1.46, "C10–C12": 1.45}, "bader_charge_e": -1.07, "bader_charges_e": {"Mo1": 0.32, "C2": -0.36, "C4": -0.21, "C6": -0.18, "C8": -0.22, "C10": -0.18, "C12": -0.17}, "work_function_eV": {"clean": 4.45, "with_it": 4.21}, "d_band_centre_of_the_bonded_atoms_when_clean_eV": -0.19, "largest_move_of_a_slab_atom_Å": 0.11, "wavenumbers_cm-1": "764i 86 103 134 192 211 212 244 257 278 441 470 516 549 556 636 673 703 790 819 840 854 910 943 971 1073 1075 1189 1247 1300 1310 1340 1364 1614 2838 2957 2990 3052 3064", "structure_Å": "Mo1 0.00 0.00 0.82; C2 -0.33 2.15 1.45; H3 0.06 0.78 2.42; C4 0.81 3.04 1.73; H5 1.74 2.53 2.08; C6 0.62 4.40 2.18; H7 1.40 4.88 2.78; C8 -0.64 5.05 1.95; H9 -0.82 5.98 2.51; C10 -1.81 4.23 1.63; H11 -2.78 4.52 2.06; C12 -1.61 2.82 1.35; H13 -2.50 2.18 1.36; Mo(s) -1.01 0.11 -1.52; Mo(s) 1.02 -1.82 -1.43; Mo(s) 1.96 0.56 -0.68; Mo(s) -0.05 2.48 -0.63; Mo(s) -2.96 -0.74 0.02; Mo(s) -0.98 -2.54 0.05; Mo(s) 0.98 4.88 0.05; Mo(s) -1.00 6.78 0.07; Mo(s) -1.97 4.36 -0.68"}}, "doubts": ["Some of these results are doubtful; see the notes after them."], "notes_on_the_results": {"doubts": ["Mo(C6H6)* has a ring that lies on the slab, and holds its Mo by only one carbon, so it's well on the way to splitting.", "Mo(cyclo[CCHCHCHCHCH])* has a ring that lies on the slab, and holds its Mo by only one carbon, so it's well on the way to splitting."]}, "run_times": ["a search for a fragment's poses with the learned potential PET-MAD (79 atoms): 620 s on 16 vCPUs (AMD EPYC).", "a search for a step's saddles with the learned potential PET-MAD, 2 runs (79 atoms): 782 to 864 s each on 16 vCPUs (AMD EPYC, Intel Xeon).", "rev-vdW-DF2 search for a saddle and its ends in our DFT code, with the learned potential PET-MAD choosing the steps, 3 runs (79 atoms): 1,084 to 2,488 s each on 16 vCPUs (AMD EPYC).", "rev-vdW-DF2 relaxation of a slab in our DFT code (66 atoms): 29 s on 16 vCPUs (AMD EPYC).", "rev-vdW-DF2 single point on a slab in our DFT code, with a search for lower electronic states, 3 runs (66 to 79 atoms): 16 to 446 s each on 16 vCPUs (AMD EPYC).", "r²SCAN+rVV10 single point on a slab in our DFT code, with a search for lower electronic states, 2 runs (66 to 79 atoms): 117 to 432 s each on 16 vCPUs (AMD EPYC, Intel Xeon).", "optB88-vdW single point on a slab in our DFT code, with a search for lower electronic states, 2 runs (66 to 79 atoms): 36 to 315 s each on 16 vCPUs (AMD EPYC, Intel Xeon).", "RPBE single point on a slab in our DFT code, with a search for lower electronic states, 2 runs (66 to 79 atoms): 34 to 67 s each on 16 vCPUs (AMD EPYC, Intel Xeon).", "searches for saddles and their ends with a learned potential, and not DFT (79 atoms): 22 s on one shared H100.", "rev-vdW-DF2 force constants of an adsorbate by finite differences in our DFT code, 3 runs (79 atoms): 373 to 523 s each on 16 vCPUs (AMD EPYC, Intel Xeon)."]}